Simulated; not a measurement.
{"formula": "La3Cr2N6", "space_group": "I4/mmm", "property": "orbital make-up of the electronic states", "method": {"name": "r²SCAN, with Löwdin's projections of the states", "program": "our DFT code", "known_error": "In our tests on 61 crystals, our DFT code and VASP agreed within 0.05 eV on a centre and 1 point on a share nine times in ten, but another choice of orbitals often changes a share by 10 to 60% of itself, and typically moves a centre by 0.1 eV, or by 0.3 for an early metal's d and 0.7 for a metal's p."}, "notes": ["Our DFT code projects the states on free atoms' orbitals, made orthogonal by Löwdin's method, and our own script averages over energy, so counts and shares are approximate.", "A shell's centre is the mean energy of the middle 80% of its filled states, over all its element's atoms, and its marks are the means around their 10% and 90% points. Its count includes its share of the bonds, so a formally empty shell has one too.", "What a shell has below the lowest energy that is counted, as in the 2s bands of N, O and F, is left out, so its count can be short.", "Energies are from the Fermi level, and states are counted down to −12 eV. A shell may have gaps between its marks, so its centre is a mean and needn't be a level. Weight in a distant band can pull a mark far out, and the centre too.", "Densities of states are of both spins, and are converged to about 5%, except beside narrow peaks and in dips. Those at the Fermi level are averaged over about 0.1 eV, so beside a steep edge they take in its tail.", "The rest of the states lies in shells that aren't named, such as most elements' outer s, or in no orbital, as between the atoms. Most metals' empty p shells aren't projected on, so their neighbours' counts and shares take in part of that weight.", "The d shell of La is wide enough to take in part of the neighbours' states, so its weight in the filled states and at the Fermi level can be too high.", "The f shell of La is empty in the free atom, so its count is mixed in from other states, and its weight in the filled states and at the Fermi level depends much on the projection.", "The remaining notes are on the crystal's structure and ground state.", "r²SCAN can give a metal moments that are too large, or that the real one lacks, and can choose the wrong order."], "values": {"filled_shells": {"La 5d": {"electrons_per_atom": 1.4, "centre_eV": -3.22, "lower_mark_eV": -4.9, "upper_mark_eV": -1.0}, "La 4f": {"electrons_per_atom": 0.2, "centre_eV": -2.13, "lower_mark_eV": -4.4, "upper_mark_eV": -0.4}, "Cr 3d": {"electrons_per_atom": 4.2, "centre_eV": -3.42, "lower_mark_eV": -5.1, "upper_mark_eV": -0.4}, "N 2p": {"electrons_per_atom": 3.9, "centre_eV": -3.24, "lower_mark_eV": -5.1, "upper_mark_eV": -1.1}}, "states_at_the_fermi_level_per_eV_per_atom": 0.37, "mean_states_per_eV_per_atom_in_ranges_from_the_fermi_level": {"−1.5 to 0 eV": 0.39, "−0.3 to 0 eV": 0.42, "0 to 0.3 eV": 0.38, "0 to 1.5 eV": 0.38}, "shares_at_the_fermi_level_percent": {"Cr 3d": 52, "N 2p": 32, "La 5d": 8, "La 4f": 3, "the rest": 4}, "states_at_the_fermi_level_per_eV_per_atom_of_its_element": {"La 5d": 0.11, "La 4f": 0.046, "Cr 3d": 1.06, "N 2p": 0.22}}, "structure": {"cell": {"a": 3.846, "c": 20.057}, "sites": [["La", "2a", 0, 0, 0], ["La", "4e", 0, 0, 0.1802], ["Cr", "4e", 0, 0, 0.3982], ["N", "4e", 0, 0, 0.3066], ["N", "8g", 0, 0.5, 0.0865]], "relaxed_in": "r²SCAN", "starting_structure": "a calculated one from the Materials Project"}, "ground_state": {"method": "r²SCAN", "program": "our DFT code", "energy_above_hull_meV_per_atom": 111, "magnetic_order": "antiferromagnetic"}, "notes_on_the_results": {"notes": ["Within 1.5 eV of the Fermi level the density of states, per eV and atom and averaged over about 0.1 eV, is highest (0.72) at −1.45 eV. Within 1.5 eV of the Fermi level it is lowest (0.15) at +0.85 eV."]}, "run_times": {"this_property": ["Our DFT code, r²SCAN single point with density of states (11 atoms, 10×10×10 k-mesh, 17×17×17 k-mesh for the density of states, spin-polarised): 2.6 min on 16 vCPUs (AMD EPYC)."]}}